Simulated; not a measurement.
{"formula": "V3OF11", "space_group": "P2_1", "property": "refractive index and optical absorption", "method": {"name": "r²SCAN+U+rVV10 by independent particles, moved to HSE06's gap, without excitons, local fields, phonons or spin–orbit coupling", "program": "dft", "known_error": "We have no test on magnets, and in our tests on 54 other crystals with direct gaps over 1.2 eV, it missed the refractive index measured below the gap by 3% on average."}, "notes": ["In a magnet one shift for all transitions is crude, and those within an ion's own shell, which colour many such crystals, are missing. Local fields would lower the index and the absorption most for light polarised perpendicular to its layers. In our tests on four layered semiconductors, that index less the one within the layers was 0.2 to 0.6 too high, so a large birefringence may be half the real one, and a small one many times too small or of the wrong sign.", "The onsets share the error of HSE06's gap. In our tests on seven magnetic oxides of Ti or V, HSE06's gap was 0.9 to 2.2 eV wider than the measured one.", "Coordinates of k are in the reciprocal axes of the conventional cell.", "The remaining notes are on the crystal's structure and ground state.", "In our tests on five chlorides and bromides, the gap in r²SCAN with a U was up to 1.5 eV too narrow. We have tested no fluoride, whose gap may be several eV too narrow.", "r²SCAN+U+rVV10 can choose the wrong magnetic order, or give one to a crystal that really has none.", "A U can give moments to a compound with one d electron that really has none, as it does the metal SrVO₃, and VO₂, whose ions really pair."], "caution": "Some of these results are doubtful; see the notes after them.", "values": {"refractive_index_at_long_wavelengths": 1.74, "electronic_permittivity": 3.03, "refractive_index_at_589_nm": 1.77, "refractive_index_at_589_nm_by_polarisation": {"along b": 1.71, "at 4° from a": 1.73, "nearly perpendicular to the ab plane": 1.87}, "birefringence_at_long_wavelengths": 0.148, "birefringence_at_589_nm": 0.158, "abbe_number": 31, "onset_of_direct_absorption_at_1_per_μm_eV": 4.8, "onset_above_band_gap_eV": 0.95, "onset_of_direct_absorption_at_10_per_μm_eV": 5.62, "direct_absorption_at_589_nm_per_μm": 0, "efficiency_of_an_ideal_solar_cell_0.5_μm_thick_by_direct_absorption_percent": 0.0}, "structure": {"cell": {"a": 5.364, "b": 4.965, "c": 13.881, "beta": 98.45}, "sites": [["V", "2a", 0.0828, 0, 0.1664], ["V", "2a", 0.2854, 0.5607, 0.5091], ["V", "2a", 0.4171, 1.0002, 0.8336], ["O", "2a", 0.4534, 0.2224, 0.4634], ["F", "2a", 0.066, 0.8051, 0.5377], ["F", "2a", 0.0629, 0.8719, 0.0497], ["F", "2a", 0.1059, 0.1907, 0.7993], ["F", "2a", 0.1056, 0.1132, 0.2849], ["F", "2a", 0.217, 0.617, 0.3848], ["F", "2a", 0.2286, 0.6907, 0.8679], ["F", "2a", 0.2684, 0.3074, 0.1324], ["F", "2a", 0.2688, 0.3622, 0.611], ["F", "2a", 0.3961, 0.8712, 0.7169], ["F", "2a", 0.3976, 0.8071, 0.201], ["F", "2a", 0.4402, 0.1148, 0.952]], "relaxed_in": "r²SCAN+U+rVV10 (U = 1 eV on V)", "starting_structure": "a calculated one from the Materials Project"}, "ground_state": {"method": "r²SCAN+U+rVV10", "program": "dft", "energy_above_hull_meV_per_atom": 5, "magnetic_order": "ferrimagnetic"}, "notes_on_the_results": {"notes": ["Every transition is moved up by 1.83 eV, which makes the least direct gap 4.00 eV, as in HSE06. The band gap in HSE06 is 3.85 eV, and without a phonon or the flip of a spin nothing is absorbed between the two.", "The transition across r²SCAN+U+rVV10's least direct gap, at a point near k = (0.46, 0.36, −0.46), is forbidden or nearly so: its Kane energy 2|p|²/m is under 0.01 eV. The first transition at that point whose mean Kane energy is 1 eV or more lies 2.43 eV higher.", "Direct absorption that is under 1 per μm, but can still matter in a thick piece, begins at the least direct gap of 4.00 eV.", "Some polarisation reaches 1 per μm at 4.03 eV, but from 4.20 to 4.78 eV none does, and only at 5.48 eV do they all. The first polarisation lies along b and the last along c, 90° apart. In between, the strongest absorption falls back to 0.02 per μm, at 5.36 eV.", "Up to 11 eV, the mean ε₂, smoothed by 0.1 eV, has peaks of 0.25 at 4.9 eV, 6.4 at 6.7 eV and 3.6 at 10.7 eV.", "A weaker band lies below the main absorption, and the onset at 1 per μm may be either's.", "The remaining notes are on the crystal's structure and ground state.", "Its opposed V moments are equal, as in an antiferromagnet, and it counts as ferrimagnetic only because no symmetry relates their sites."]}, "run_times": {"this_property": ["HSE06 single point with band energies (30 atoms, 24 k-points, bands at 7 k-points, spin-polarised): 2.1 min on 16 vCPUs (AMD EPYC).", "r²SCAN+U+rVV10 single point with independent-particle optics (30 atoms, 112 k-points, 235 bands, k·p interpolation between the k-points, spin-polarised): 2.4 min on 16 vCPUs (AMD EPYC).", "r²SCAN+U+rVV10 single point with independent-particle optics (30 atoms, 112 k-points, 1 k-point for the optics, 72 empty bands, spin-polarised): 2.5 min on 16 vCPUs (AMD EPYC).", "Together these used 1.9 vCPU-hours."]}}